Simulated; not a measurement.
{"formula": "CePu2I6", "space_group": "C2/m", "property": "magnetic ordering temperature, exchange couplings and magnons", "method": {"name": "r²SCAN linear response, with a classical Monte Carlo", "program": "The DFT code and UppASD 6.0.2", "known_error": "Our tests had too few crystals with such spins to give its error, but a weak ferromagnet's temperature can be over ten times too high."}, "notes": ["These values belong to the calculated collinear order, which may well not be the real one, and another order would have others.", "Because of the f moments of Ce and Pu, none of the figures below is given as a value.", "The spins are turned slightly, with all the electrons free to relax, and the energy is mapped on E = −Σ J e·e over pairs of unit vectors, so a positive J favours parallel spins.", "The response is on a k-mesh of 288 points, with 102 empty bands and a smearing of 0.1 eV.", "The Curie–Weiss temperature is much rougher than an ordering temperature, and can have the wrong sign where couplings compete.", "The remaining notes are on the crystal's structure and ground state.", "r²SCAN leaves the 4f electron of trivalent Ce at the Fermi level, which can make an insulator a metal. A partly filled 4f shell has several states in r²SCAN, and a calculation can end in one that is up to 0.1 eV per atom above the lowest.", "A partly filled 5f shell has several states in r²SCAN, and a calculation can end in one that is up to 0.1 eV per atom above the lowest, with another gap and another ranking of the magnetic orders. In our tests, r²SCAN's volumes for metals with moments on plutonium ran from 6% too small to 10% too large.", "The ground state's moments on plutonium are the spins alone, without the orbital moments that spin–orbit coupling brings. The real moments on plutonium, and their order, may be quite different, and in many such metals they vanish.", "DFT can miss strong correlation in the 5f bands of plutonium, so the real states at the Fermi level may be quite different.", "Without a U, r²SCAN+rVV10 can turn an insulating oxide or halide with moments into a metal.", "r²SCAN+rVV10 can give a metal moments that are too large, or that the real one lacks, and can choose the wrong order."], "caution": "Some of these results are doubtful; see the notes after them.", "structure": {"cell": {"a": 19.602, "b": 4.187, "c": 9.023, "beta": 105.73}, "sites": [["Ce", "2a", 0, 0, 0], ["Pu", "4i", 0.3196, 0, 0.6341], ["I", "4i", 0.1699, 0, 0.0883], ["I", "4i", 0.1563, 0, 0.6114], ["I", "4i", 0.4931, 0, 0.7277]], "relaxed_in": "r²SCAN+rVV10", "starting_structure": "a calculated one from the Alexandria database"}, "values": {"curie_temperature_K": null}, "ground_state": {"method": "r²SCAN+rVV10", "program": "dft", "energy_above_hull_meV_per_atom": 37, "magnetic_order": "ferromagnetic"}, "notes_on_the_results": {"notes": ["An oxide or a halide without a gap is often a false metal, whose couplings can be far from the real crystal's.", "In this calculation it is a metal. Its spins are Ce 1.70 and Pu 6.15 μB, with what they induce around them. Spin–orbit coupling is left out, and the functional describes the f moments of Ce and Pu badly, so what follows may be far from the truth.", "The chief couplings in meV, each with the first atom's number of such neighbours: Pu–Pu +64.8 (2 at 3.75 Å), +41.2 (2 at 4.19 Å); Ce–Ce +36.1 (2 at 4.19 Å); Ce–Pu +7.8 (4 at 4.63 Å), −0.04 (4 at 7.78 Å). They are chosen by strength, number and nearness, and the strongest left out is Ce–Ce +3.6 (2 at 8.37 Å).", "All of one atom's couplings add up to: Ce +111, Pu +235 meV. The model fades them out between 7 and 14 Å, and each sum is of the faded ones, though the chief couplings are given whole.", "In the model this order is stable against every small turn, so no spiral, canting or other order lies lower.", "In a classical Monte Carlo (UppASD) it orders at 256 K, against 862 K in mean field. In one direction its order has next to no stiffness, since its layers or chains are hardly coupled or since couplings cancel, and a lone layer or chain of such spins never quite orders. So the Monte Carlo's figure is only an estimate: the temperature at which the order spreads across the finite sample that was simulated, or across one of its layers. Whether and where the real crystal orders would depend on its anisotropy and on quantum fluctuations, which are left out. The Curie–Weiss temperature is +861 K.", "Magnons, by UppASD's linear spin-wave theory without anisotropy: their band is 208 meV wide, and some spins twist almost freely, at least in one direction, so no stiffness is given for the long waves. The higher magnons would be broadened by the electrons' spin flips.", "The remaining notes are on the crystal's structure and ground state.", "The crystal's relaxation moved far from the starting structure.", "One compound that might be among its lowest competing phases, CePu₃I₈ (from Alexandria, space group C2/m, with 12 atoms in its primitive cell), went uncalculated, so the energy above the hull may be too low."]}, "run_times": {"this_property": ["r²SCAN+rVV10 relaxation, 2 runs (18 atoms, 144 k-points, spin-polarised, 3 steps): 61 to 68 min each on 32 vCPUs (Intel Xeon).", "r²SCAN single point (9 atoms, 60 k-points, spin-polarised, light settings): 4.2 min on 4 vCPUs (Intel Xeon).", "r²SCAN single point with exchange couplings (9 atoms, 288 k-points, spin-polarised): 36 min on 32 vCPUs (Intel Xeon).", "UppASD, classical Heisenberg Monte Carlo temperature scan with the model's ground state and spin waves (3 spins and 135 couplings per cell, supercells of some thousands of spins): 44 s on 16 vCPUs (AMD EPYC).", "Together these used 88 vCPU-hours."]}}